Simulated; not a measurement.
{"formula": "ScZrNiZn", "space_group": "F-43m", "property": "Bader charges", "method": {"name": "r²SCAN, with Bader's analysis of the density", "program": "our DFT code", "known_error": "In our tests on over 100 crystals, our DFT code's and VASP's mean charges of an element differed by 0.01 e in the median, and by about 0.3 e at most, in perchlorates, where our DFT code's match a calculation with all the electrons."}, "notes": ["A Bader charge is not an oxidation state: in a salt it's usually smaller, and in an alloy it also counts how the atoms share the space.", "Our own script averages the atoms' charges, and gives any maximum of the density on a bond between two like atoms of a non-metal or metalloid to those atoms.", "Electrons between the atoms, as in an electride, count as an atom's unless the density has a maximum there."], "caution": "The crystal's structure or ground state is in some doubt; see the notes after the results.", "structure": {"cell": {"a": 6.505}, "sites": [["Sc", "4a", 0, 0, 0], ["Zr", "4b", 0.5, 0.5, 0.5], ["Ni", "4c", 0.25, 0.25, 0.25], ["Zn", "4d", 0.75, 0.75, 0.75]], "relaxed_in": "r²SCAN", "starting_structure": "a calculated one from the Alexandria database"}, "values": {"mean_charges_e": {"Sc": 1.52, "Zr": 1.28, "Ni": -1.6, "Zn": -1.19}, "mean_basin_volumes_Å3": {"Sc": 11.1, "Zr": 16.0, "Ni": 21.4, "Zn": 20.3}}, "ground_state": {"method": "r²SCAN", "program": "our DFT code", "energy_above_hull_meV_per_atom": 108, "magnetic_order": "antiferromagnetic"}, "notes_on_the_results": {"notes": ["The remaining notes are on the crystal's structure and ground state.", "Only some starts reach its moments, and DFT often gives such a metal moments that the real one lacks, so this one's may not be real."]}, "run_times": {"this_property": ["Our DFT code, r²SCAN single point with Bader charges (8 atoms, 1,728 k-points, spin-polarised): 34 s on 16 vCPUs (AMD EPYC)."]}}